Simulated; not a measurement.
{"formula": "La3Zn3Ge2SbO14", "space_group": "P321", "property": "effective masses", "method": {"name": "r²SCAN without spin–orbit coupling or phonons, as the bare bands' conductivity masses, averaged over each edge's carriers at 300 K", "program": "The DFT code and BoltzTraP2 26.3.1", "known_error": "We have no test on bands as narrow as its holes', whose masses depend strongly on the functional, and whose real carriers often hop as small polarons, while in our tests the electrons' masses of 12 semiconductors were 8% off HSE06's."}, "notes": ["A carrier's mass is the harmonic mean over directions.", "The distance to the next band is the least at one k-point, among the states within 0.1 eV of the edge.", "Coordinates of k are in the reciprocal axes of the conventional cell.", "The remaining notes are on the crystal's structure and ground state.", "The gap in r²SCAN is typically 20 to 30% too narrow, by our tests."], "structure": {"cell": {"a": 8.328, "c": 5.238}, "sites": [["La", "3e", 0.4213, 0, 0], ["Zn", "3f", 0.7633, 0, 0.5], ["Ge", "2d", "1/3", "2/3", 0.5502], ["Sb", "1a", 0, 0, 0], ["O", "2d", "1/3", "2/3", 0.2169], ["O", "6g", 0.0837, 0.2238, 0.2192], ["O", "6g", 0.1516, 0.6811, 0.6994]], "relaxed_in": "r²SCAN", "starting_structure": "a measured one from the Crystallography Open Database"}, "values": {"electron_mass_mₑ": 0.48, "electron_density_of_states_mass_mₑ": 0.47, "effective_density_of_conduction_states_at_300_K_per_cm3": 8e+18, "conduction_bottom_at": "Γ", "distance_to_the_next_conduction_band_eV": 1.29, "hole_mass_mₑ": 5.7, "hole_masses_by_direction_mₑ": {"in the ab plane": 8.8, "along c": 3.4}, "hole_density_of_states_mass_mₑ": 8.0, "effective_density_of_valence_states_at_300_K_per_cm3": 5.7e+20, "valence_top_at": "near k = (0.29, 0.35, 0.5)", "distance_to_the_next_valence_band_eV": 0.0}, "ground_state": {"method": "r²SCAN", "program": "dft", "energy_above_hull_meV_per_atom": 3, "magnetic_order": "none"}, "notes_on_the_results": {"notes": ["The remaining notes are on the crystal's structure and ground state.", "The crystal's relaxation began in space group C2 with 23 atoms in the primitive cell, and ended within 0.03 Å of the higher symmetry of space group P321."]}, "run_times": {"this_property": ["r²SCAN single point with band energies, 5 runs (23 atoms, 32 k-points): from 12 s (bands at 54 k-points) to 92 s (bands at 320 k-points) on 16 vCPUs (AMD EPYC), summing to 4.7 min.", "r²SCAN single point with band energies (23 atoms, 32 k-points, bands at 1 k-point): 14 s on 4 vCPUs (AMD EPYC).", "BoltzTraP2, band interpolation and Boltzmann transport (23 atoms, 6 bands, 582 irreducible k-points): 7 s on 4 vCPUs (AMD EPYC).", "Together these used 77 vCPU-minutes."]}}